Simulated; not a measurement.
{"material": "A free film of polar orthorhombic (Pca2₁) HfO2 with (001) faces, 6 layers of cations thick, at its crystal's own lattice, with 2 × (F⁻ added on the polarisation's positive face and O replaced by F on its negative one) in the cell", "series": ["A free film of polar orthorhombic (Pca2₁) HfO2 with (001) faces, 6 layers of cations thick, at its crystal's own lattice. What changes is what cancels the polarisation's bound charge.", "A free film of polar orthorhombic (Pca2₁) HfO2 with (001) faces, 6 layers of cations thick, at its crystal's own lattice, with n × (F⁻ added on the polarisation's positive face and O replaced by F on its negative one) in the cell. What changes is the number n.", "A free film of a compound in the phase polar orthorhombic (Pca2₁) with (001) faces, 6 layers of cations thick, at its crystal's own lattice, with 2 × (F⁻ added on the polarisation's positive face and O replaced by F on its negative one) in the cell. What changes is the compound."], "method": "Plane-wave PAW DFT in VASP 6.6.1, with static nuclei and a 600 eV cutoff, on a neutral periodic film of Hf12O22F4 with 14 Å of vacuum and a dipole correction. It was cut from the crystal's r²SCAN+rVV10 structure (indexed on a cell of 5.225, 5.015 and 5.038 Å at 90.0°, 90.0° and 90.0°), with a face of 5.015 × 5.225 Å at 90.0°. Energies are on a 2×2 k-mesh that is shifted off Γ. Levels are on a 2×2 one with Γ, which can miss a band's edge, and so are HSE06's energies, as differences from r²SCAN+rVV10's. One-shot HSE06 is HSE06's energy and levels on r²SCAN+rVV10's orbitals, without self-consistency. There is no vibrational energy, substrate or electrode. The learned potential PET-MAD, with an electrostatic term of ours, relaxed 858 arrangements of a face on 1 cut of the crystal, with the inside held, and then 54 whole films. With its steps, r²SCAN+rVV10 relaxed 4 structures, and this is the lowest. The others ended +0.10, +0.10 and +0.19 eV from it. One that only DFT keeps may have little or no barrier against leaving its phase. No larger cell was searched, and no other phase unless the film fell into it. Every atom was free, with no symmetry. The other functionals' values are single points on that structure and on its crystal's. By our own marks, a film keeps its phase if at most a twentieth of its middle layers' bonds break, as few are new, and as vectors they lie within 0.35 Å of the crystal's on average. A bond that moves by over 1.2 Å counts as broken.", "known_errors": ["We have no measured energy for this sort of ending.", "The crystals' ionisation energies in HSE06, one-shot or self-consistent, against 9 from photoemission on oxides and GaN: 7% off on average (our mark is 10%), and 3 are too large in size; the changes between them are 71% off (mark 50%), and 24 of 27 go the right way. This missed our marks.", "A search with twice the effort, from another seed, found a lower form, by over 0.02 J/m², in 3 of 34 films with an ending or moved ions that keep their phase. The largest gain was 0.09 J/m², or 8% of their mean surface energy.", "The records give the forms so found, but a film with no such start may have missed as much.", "In PBEsol, Quantum ESPRESSO's energies for each area differ from VASP's by 1.1% on average, in 82 of our bare films.", "On average over the 348 of our bare HfO2 films that had both, one-shot HSE06 differs from self-consistent HSE06 by 0.3% in the energy for each area, +0.05 eV (+0.6%) in the ionisation energy and +0.13 eV (+2.5%) in the gap.", "Another code, our DFT code, with its own PAW files, puts the polar, antipolar and tetragonal crystals' r²SCAN+rVV10 energies over the monoclinic's within 2.1 meV per cation of VASP's, and within 3.5%."], "doubts": ["Some of these results are doubtful; see the notes after them."], "thickness_at_the_crystal's_density_nm": 1.51, "r²SCAN+rVV10_phase": "Of the 42 bonds that its middle has as cut, it has broken 6, and it has made 3 new. As vectors they lie 0.53 Å from the crystal's. The coordination there is 6.8. So it has left its phase, as it was cut. Of the compound's crystals that we calculated, each turned and strained to fit, the nearest to its middle is monoclinic (P2₁/c), with the atoms a root-mean-square 0.03 Å off, and the next is polar orthorhombic (Pca2₁), at 0.42 Å.", "energies": {"about": "The film's energy over that of its crystal and the gases, for the area of its two faces, so it's their mean. The cell takes up 4 HF and gives off 2 H2O, as free molecules at 0 K.", "excess_energy_J_per_m2": {"r²SCAN+rVV10": 0.021, "r²SCAN": -0.225, "PBEsol": -0.151, "LDA": -0.081, "one-shot HSE06": -0.257, "HSE06": -0.261}, "the_compound's_usual_phase": "monoclinic (P2₁/c)", "the_film's_energy_over_that_phase's_crystal_and_the_gases_meV_per_cation": {"r²SCAN+rVV10": 50.6, "r²SCAN": 0.2, "PBEsol": 18.7, "LDA": 26.6, "one-shot HSE06": 1.8, "HSE06": 1.4}, "its_own_crystal's_part_of_that_meV_per_cation": {"r²SCAN+rVV10": 44.8, "r²SCAN": 61.7, "PBEsol": 60.0, "LDA": 48.6, "one-shot HSE06": 71.9, "HSE06": 72.4}, "energy_of_the_change_from_the_bare_film_eV": {"for": "each pair of charges", "r²SCAN+rVV10": -3.057, "r²SCAN": -2.935, "PBEsol": -2.697, "LDA": -3.094, "one-shot HSE06": -2.682, "HSE06": -2.677, "methods_agree_on_the_sign": "yes"}}, "r²SCAN+rVV10_stress": {"about": "The film's stress beyond its crystal's, as the mean of its two faces. It's positive where a face would shrink, and x is along the cell's first axis.", "excess_stress_N_per_m": {"xx": -0.58, "yy": 1.18, "xy": -1.16}}, "r²SCAN+rVV10_polarisation": {"the_crystal's_bound_charge_by_formal_charges": "0.91 e on each face of the cell (56 μC/cm²), positive on the bottom", "opposite_charge_of_the_moved_ions_e": 2}, "levels_eV": {"the_top's_vacuum_over_the_bottom's": {"r²SCAN+rVV10": 0.0, "r²SCAN": 0.0, "PBEsol": 0.0, "LDA": 0.0, "HSE06": 0.0}, "about_the_edges": "Against the vacuum beside each face. The film's own edges are its last filled and first empty levels, wherever in the film they lie.", "the_film's_own_edges": {"r²SCAN+rVV10": {"top": {"ionisation_energy": 7.56, "electron_affinity": 3.02}, "bottom": {"ionisation_energy": 7.56, "electron_affinity": 3.02}, "gap": 4.54}, "one-shot HSE06": {"top": {"ionisation_energy": 8.32, "electron_affinity": 2.55}, "bottom": {"ionisation_energy": 8.32, "electron_affinity": 2.55}, "gap": 5.77}, "HSE06": {"top": {"ionisation_energy": 8.31, "electron_affinity": 2.66}, "bottom": {"ionisation_energy": 8.31, "electron_affinity": 2.66}, "gap": 5.65}}}, "r²SCAN+rVV10_structure": {"about": "Coordinations are Hoppe's effective ones, with their weighted bond lengths. An anion's charge is Bader's, with its hydrogens'. A face's anions are those down to 1.2 Å under its outer layer of cations.", "space_group_within_0.05_A": "P-1", "its_cut_leaves_two_like_faces": false, "the_crystal": {"coordination": 6.8, "bond_A": 2.131, "bader_charge_e": 2.66, "anions": ["4 O on 3 cations at 2.10 Å, -1.32 e", "4 O on 4 cations at 2.17 Å, -1.34 e"]}, "layers_of_cations_from_the_top": {"coordination": [6.0, 6.7, 6.8, 6.8, 6.7, 6.0], "bond_A": [2.079, 2.124, 2.124, 2.124, 2.124, 2.079], "bader_charge_e": [2.68, 2.65, 2.65, 2.65, 2.65, 2.68]}, "spacings_between_them_A": [2.572, 2.593, 2.589, 2.593, 2.572], "their_changes_from_the_crystal's_percent": [2.1, 2.9, 2.8, 2.9, 2.1], "each_face's_anions_and_any_foreign_ones_inside": {"top": ["2 F on 2 cations at 2.13 Å, -0.75 e", "1 O on 2 cations at 1.96 Å, -1.23 e", "1 O on 3 cations at 2.09 Å, -1.30 e"], "bottom": ["2 F on 2 cations at 2.13 Å, -0.75 e", "1 O on 2 cations at 1.96 Å, -1.23 e", "1 O on 3 cations at 2.09 Å, -1.30 e"]}, "cell_A": [[5.015, 0.0, 0.0], [0.0, 5.225, 0.0], [0.0, 0.0, 29.5]], "fractional_positions": {"F": "0.3300 0.7827 0.7635; 0.2569 0.3003 0.7580; 0.7453 0.7258 0.2420; 0.6721 0.2435 0.2365", "O": "0.8567 0.8692 0.7325; 0.7441 0.3619 0.7064; 0.3931 0.7758 0.6782; 0.2934 0.2538 0.6718; 0.9482 0.6656 0.6468; 0.8153 0.1651 0.6174; 0.4748 0.7523 0.5911; 0.3690 0.2734 0.5843; 0.0263 0.8615 0.5584; 0.8960 0.3614 0.5295; 0.5539 0.7734 0.5032; 0.4483 0.2527 0.4968; 0.1062 0.6647 0.4705; 0.9759 0.1646 0.4416; 0.6332 0.7527 0.4157; 0.5274 0.2738 0.4089; 0.1869 0.8610 0.3826; 0.0540 0.3605 0.3532; 0.7088 0.7722 0.3282; 0.6091 0.2502 0.3218; 0.2580 0.6641 0.2936; 0.1455 0.1568 0.2675", "Hf": "0.5188 0.0497 0.7237; 0.0759 0.5769 0.7142; 0.5980 0.4713 0.6393; 0.1654 0.9737 0.6243; 0.6762 0.0549 0.5510; 0.2458 0.5550 0.5367; 0.7564 0.4711 0.4633; 0.3260 0.9712 0.4490; 0.8368 0.0524 0.3757; 0.4042 0.5548 0.3607; 0.9262 0.4492 0.2858; 0.4833 0.9764 0.2763"}}, "notes_on_the_results": {"doubts": ["This film has left the phase that it was cut from, so its values are those of what it became, and its energy for each area isn't that phase's surface energy. ", "The bare film leaves this phase, so the energy of the change from it includes that, and is only rough. "]}, "run_times": ["a crystal's r²SCAN+rVV10 relaxation in VASP, with steps from PET-MAD, 6 runs (12 atoms): 264 to 519 s each on 8 vCPUs (AMD EPYC).", "a search of the faces with the learned potential PET-MAD, 5 runs (36 to 38 atoms): 223 to 597 s each on 16 vCPUs (AMD EPYC, Intel Xeon).", "a film's r²SCAN+rVV10 relaxation in VASP, with steps from PET-MAD, 16 runs (36 to 38 atoms): 500 to 2,840 s each on 16 vCPUs (AMD EPYC, Intel Xeon).", "relaxations with the learned potential PET-MAD, 2 runs (36 to 38 atoms): 33 to 85 s each on 8 vCPUs (Intel Xeon).", "a film's single points in VASP, in r²SCAN+rVV10, r²SCAN, PBEsol and the LDA, with Bader's charges by critic2, 2 runs (36 to 38 atoms): 592 to 661 s each on 16 vCPUs (AMD EPYC).", "a film's one-shot HSE06 single point in VASP, after one in r²SCAN+rVV10, 2 runs (36 to 38 atoms): 302 to 447 s each on 16 vCPUs (AMD EPYC).", "a film's HSE06 single point in VASP, after one in r²SCAN+rVV10, 2 runs (36 to 38 atoms): 1,267 to 2,308 s each on 32 vCPUs (AMD EPYC).", "a crystal's single points in VASP, in r²SCAN+rVV10, r²SCAN, PBEsol and the LDA, with Bader's charges by critic2, 2 runs (12 atoms): 144 to 257 s each on 8 vCPUs (AMD EPYC).", "a crystal's one-shot HSE06 single point in VASP, after one in r²SCAN+rVV10, 3 runs (12 atoms): 109 to 135 s each on 8 vCPUs (AMD EPYC).", "a crystal's HSE06 single point in VASP, after one in r²SCAN+rVV10 (12 atoms): 427 s on 16 vCPUs (AMD EPYC).", "a crystal's HSE06 single point in VASP, after one in r²SCAN+rVV10, 2 runs (12 atoms): 583 to 599 s each on 32 vCPUs (AMD EPYC).", "a crystal's r²SCAN+rVV10 relaxation in VASP, with steps from PET-MAD, 3 runs (12 to 24 atoms): 415 to 482 s each on 16 vCPUs (AMD EPYC).", "a crystal's single points in VASP, in r²SCAN+rVV10, r²SCAN, PBEsol and the LDA, with Bader's charges by critic2 (12 atoms): 176 s on 16 vCPUs (AMD EPYC).", "a film's relaxation in VASP, with steps from PET-MAD, with no result: 3,354 s on 16 vCPUs (Intel Xeon).", "a molecule's r²SCAN+rVV10 relaxation in VASP, and its single points in the other functionals, 2 runs (2 to 3 atoms): 457 to 496 s each on 16 vCPUs (AMD EPYC)."]}